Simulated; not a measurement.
{"formula": "YVIr2Sb2", "space_group": "Pmn2_1", "property": "electric field gradients and quadrupole couplings", "method": {"name": "r²SCAN", "program": "dft", "known_error": "These runs use's own PAW data, which differ from the ground state's."}, "notes": ["The gradients are for atoms at rest. Vzz is the tensor's principal value of largest size. A coupling is the size of eQVzz/h, for the isotope's tabulated quadrupole moment Q (Stone, IAEA, INDC(NDS)-0833, 2021). A site's number counts its element's sites in the structure's order.", "Spin–orbit coupling is left out, which can move the gradients at and beside Ir and Sb. In our tests it moved some heavy elements' by next to nothing, and Bi's in Bi₂Se₃ by over half."], "caution": "Some of these results are doubtful; see the notes after them.", "structure": {"cell": {"a": 4.457, "b": 8.904, "c": 6.285}, "sites": [["Y", "2a", 0, 0.1241, 0], ["V", "2a", 0, 0.6162, 0.0231], ["Ir", "2a", 0, 0.3937, 0.2794], ["Ir", "2a", 0, 0.8394, 0.2274], ["Sb", "2a", 0, 0.1326, 0.4945], ["Sb", "2a", 0, 0.6234, 0.534]], "relaxed_in": "r²SCAN", "starting_structure": "a calculated one from the Open Quantum Materials Database"}, "values": {"sites": {"Y": {"Vzz_1e21_V_per_m2": -2.32, "asymmetry": 0.19}, "V": {"Vzz_1e21_V_per_m2": -1.24, "asymmetry": 0.16, "isotope": "51V", "quadrupole_coupling_size_MHz": 1.56, "highest_NQR_line_MHz": 0.334}, "Ir1": {"Vzz_1e21_V_per_m2": -9.63, "asymmetry": 0.22, "Vzz_axis": "towards a neighbouring Sb", "isotope": "191Ir", "quadrupole_coupling_size_MHz": 190, "highest_NQR_line_MHz": 95.8}, "Ir2": {"Vzz_1e21_V_per_m2": 33.8, "asymmetry": 0.29, "Vzz_axis": "towards a neighbouring V", "isotope": "191Ir", "quadrupole_coupling_size_MHz": 666, "highest_NQR_line_MHz": 338}, "Sb1": {"Vzz_1e21_V_per_m2": -8.49, "asymmetry": 0.84, "isotope": "121Sb", "quadrupole_coupling_size_MHz": 111, "highest_NQR_line_MHz": 30.3}, "Sb2": {"Vzz_1e21_V_per_m2": 5.04, "asymmetry": 0.77, "isotope": "121Sb", "quadrupole_coupling_size_MHz": 66.2, "highest_NQR_line_MHz": 18.2}}}, "ground_state": {"method": "r²SCAN", "program": "dft", "energy_above_hull_meV_per_atom": 56, "magnetic_order": "none"}, "notes_on_the_results": {"notes": ["By Löwdin's projections in the DFT code, Ir1's d orbitals hold 8.15 electrons, and dxy + dx²−y² − (dxz + dyz)/2 − dz² is −0.10, with z along the axis of Vzz; Ir2's d orbitals hold 8.16 electrons, and dxy + dx²−y² − (dxz + dyz)/2 − dz² is +0.20, with z along the axis of Vzz. These counts move charge from anions to cations, so they compare only between sites with like neighbours, and to about 0.03 electron. A positive imbalance makes Vzz more positive, but uneven p orbitals, which aren't counted, often outweigh it.", "The gradient at Ir1 and Ir2 is less sure than the known error says.", "Where the asymmetry is near 1, Vzz's sign and axis say little.", "The remaining notes are on the crystal's structure and ground state.", "Without spin–orbit coupling, a narrow gap in r²SCAN of a compound of Sb, Te, Hg or Tl can be too wide as well as too narrow."]}, "run_times": {"this_property": ["r²SCAN single point with electric field gradients (12 atoms, 144 k-points): 24 s on 4 vCPUs (Intel Xeon).", "r²SCAN single point (12 atoms, 144 k-points): 59 s on 4 vCPUs (Intel Xeon).", "Together these used 5.5 vCPU-minutes."]}}